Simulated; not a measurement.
{"formula": "Sr3Co2O6", "space_group": "C2/m", "property": "refractive index and optical absorption", "method": {"name": "r²SCAN+U by independent particles, moved to HSE06's gap, without excitons, local fields, phonons or spin–orbit coupling", "program": "dft", "known_error": "We have no test on magnets, and in our tests on 54 other crystals with direct gaps over 1.2 eV, it missed the refractive index measured below the gap by 3% on average."}, "notes": ["In a magnet one shift for all transitions is crude, and those within an ion's own shell, which colour many such crystals, are missing.", "The onsets share the error of HSE06's gap. In our tests on 44 magnetic insulators of 3d metals, HSE06 missed the measured gap, mostly an edge of absorption, by 0.7 eV on average, and was usually too wide.", "The remaining notes are on the crystal's structure and ground state.", "In our tests on oxides, the gap in r²SCAN with a U missed measured ones by 0.5 eV on average, and was about as often too wide as too narrow.", "r²SCAN+U can choose the wrong magnetic order, or give one to a crystal that really has none.", "With a U, an order of the d orbitals can distort a crystal far more than it really does."], "caution": "Some of these results are doubtful; see the notes after them.", "values": {"refractive_index_at_long_wavelengths": 2.17, "electronic_permittivity": 4.72, "refractive_index_at_589_nm": 2.36, "refractive_index_at_589_nm_by_polarisation": {"at 4° from a": 2.1, "along b": 2.35, "nearly perpendicular to the ab plane": 2.61}, "birefringence_at_long_wavelengths": 0.319, "birefringence_at_589_nm": 0.507, "abbe_number": null, "onset_of_direct_absorption_at_1_per_μm_eV": 2.79, "onset_above_band_gap_eV": 0.3, "onset_of_direct_absorption_at_10_per_μm_eV": 2.91, "direct_absorption_at_589_nm_per_μm": 0, "efficiency_of_an_ideal_solar_cell_0.5_μm_thick_by_direct_absorption_percent": 6.2}, "structure": {"cell": {"a": 20.342, "b": 4.006, "c": 3.732, "beta": 99.93}, "sites": [["Sr", "2a", 0, 0, 0], ["Sr", "4i", 0.1805, 0, 0.1768], ["Co", "4i", 0.3975, 0, 0.4116], ["O", "4i", 0.0884, 0, 0.5871], ["O", "4i", 0.3037, 0, 0.2939], ["O", "4i", 0.4197, 0, 0.9202]], "relaxed_in": "r²SCAN+U (U = 2.3 eV on Co)", "starting_structure": "a calculated one from the Alexandria database"}, "ground_state": {"method": "r²SCAN+U", "program": "dft", "energy_above_hull_meV_per_atom": 26, "magnetic_order": "antiferromagnetic"}, "notes_on_the_results": {"notes": ["Every transition is moved up by 1.36 eV, which makes the least direct gap 2.79 eV, as in HSE06. The band gap in HSE06 is 2.49 eV, and without phonons nothing is absorbed between the two.", "The transition across r²SCAN+U's least direct gap is weak: its Kane energy 2|p|²/m is 0.23 eV, as a mean over polarisations. The first transition at that point whose mean Kane energy is 1 eV or more lies 2.38 eV higher.", "Some polarisation reaches 1 per μm at 2.79 eV, and at 2.95 eV all of them do, a spread of 0.15 eV. The first polarisation lies along b and the last perpendicular to the bc plane, 90° apart.", "Up to 10 eV, the mean ε₂, smoothed by 0.1 eV, has peaks of 5.2 at 3.0 eV, 4.6 at 3.9 eV and 2.8 at 6.3 eV.", "The mean index rises by 0.2531 from 656 to 486 nm, for an Abbe number of 5.4, which doesn't count, since with phonons the crystal would absorb some of that light across its indirect gap.", "Sunlight (AM1.5G) offers 6.4 mA/cm² above the band gap of 2.49 eV, of which a film 500 nm thick on a mirror, with no reflection at its front, absorbs 3.1 by direct transitions. With only the radiative loss of a perfect absorber with that gap, a film's efficiency would be 6.2%.", "The remaining notes are on the crystal's structure and ground state.", "The crystal's relaxation began in space group I4/mmm with 11 atoms in the primitive cell, and didn't keep that symmetry.", "The crystal lies 26 meV per atom above another structure of this formula, one from the Materials Project in space group R-3c."]}, "run_times": {"this_property": ["HSE06 single point with band energies (22 atoms, 25 k-points, bands at 7 k-points, spin-polarised): 1.7 min on 16 vCPUs (Intel Xeon).", "r²SCAN+U single point with independent-particle optics (22 atoms, 135 k-points, 215 bands, k·p interpolation between the k-points, spin-polarised): 2.3 min on 16 vCPUs (Intel Xeon).", "r²SCAN+U single point with independent-particle optics (22 atoms, 135 k-points, 1 k-point for the optics, 79 empty bands, spin-polarised): 1.9 min on 16 vCPUs (Intel Xeon).", "Together these used 94 vCPU-minutes."]}}